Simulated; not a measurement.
{"formula": "Tb5O4(SeO3)2Cl3", "space_group": "C2/m", "property": "large polarons", "method": {"name": "r²SCAN, by Fröhlich's model and Feynman's solution of it, from the band masses, the Born charges and the vibrations at Γ", "program": "our DFT code", "known_error": "In our tests on six simple semiconductors and halides, the electrons' coupling lay within 20% of the value that follows from measurements in five (listed by Devreese, arXiv:cond-mat/0004497) and was half of it in CuCl (whose measured phonon we took from memory), and holes, edges of d or f bands and compounds of Pb, Bi or Po weren't tested; none of those tests used our PAW files with 4f in the core."}, "notes": ["Spin–orbit coupling is left out. Where an edge is made of the levels of Se, other than s levels, it can change that carrier's mass severalfold, and the other values change with the mass.", "With 4f held in the core, the band edges are those of the other electrons, and the real crystal may have a 4f level between them.", "Masses are in electron masses, at the polar phonons' energy from each band edge, and α is the Fröhlich coupling. The model leaves out short-range forces, which can trap a carrier whatever its α.", "Here k is in the reciprocal vectors of the cell that is given.", "The remaining notes are on the crystal's structure and ground state.", "Tb is calculated as trivalent, with its 4f electrons held in the core, so their moment and levels are left out. Its PAW file is pslibrary's, regenerated with an added f projector that was set by agreement with VASP.", "Tb's filled 4f level can really lie above the anions' bands, and narrow the gap greatly.", "The gap in r²SCAN is usually too narrow, unless a real 4f level lies inside it."], "structure": {"cell": {"a": 12.186, "b": 5.455, "c": 9.811, "beta": 90.62}, "sites": [["Tb", "2a", 0, 0, 0], ["Tb", "4i", 0.2876, 0, 0.8961], ["Tb", "4i", 0.4012, 0, 0.235], ["Se", "4i", 0.0923, 0, 0.3159], ["Cl", "2d", 0, 0.5, 0.5], ["Cl", "4i", 0.1641, 0, 0.6497], ["O", "4i", 0.2257, 0, 0.2843], ["O", "8j", 0.0563, 0.2375, 0.2048], ["O", "8j", 0.1441, 0.2543, 0.9408]], "relaxed_in": "r²SCAN", "starting_structure": "a calculated one from the Materials Project"}, "values": {"electron_frohlich_coupling": 5.57, "electron_polaron_binding_meV": null, "electron_polaron_mass_m_e": null, "hole_frohlich_coupling": null, "hole_polaron_binding_meV": null, "hole_polaron_mass_m_e": null, "mean_longitudinal_polar_phonon_meV": 38}, "ground_state": {"method": "r²SCAN", "program": "our DFT code", "energy_above_hull_meV_per_atom": 1, "magnetic_order_without_4f_moments": "none"}, "notes_on_the_results": {"notes": ["ε∞ is 3.65 and ε₀ is 16.3, and 1/ε∞ − 1/ε₀, as a mean over directions, is 0.206. The longitudinal polar modes that screen most lie between 9 and 90 meV. One mean stands for them only roughly.", "Electrons, at a point near k = (0.04, 0.53, −0.49): the conductivity mass is 1.6, and α uses ⟨√m⟩² = 1.9. Summed over the polar modes, α is 5.57, and with a mean phonon of 40 meV the length √(ħ/2mω) is 7.1 Å. The polaron is bound by 246 meV, and its mass is 16. With the band's anisotropy, the coupling adds to the polaron's mass, to first order, as α = 7.45 would in a round band. By direction and band, the masses run from about 0.87 to 18 or more, so one mass stands for them only roughly. The polaron's binding and mass count as no value, since so strongly coupled a carrier may well trap itself and hop, which a large polaron's model doesn't describe.", "Holes, at a point near k = (0.67, 0, −0.22): the conductivity mass is 2.0, and α uses ⟨√m⟩² = 4.8. Summed over the polar modes, α is 8.26, and with a mean phonon of 42 meV the length √(ħ/2mω) is 4.4 Å. The polaron is bound by 421 meV, and its mass is 540. With the band's anisotropy, the coupling adds to the polaron's mass, to first order, as α = 17.84 would in a round band. By direction and band, the masses run from about 0.61 to 120 or more, so one mass stands for them only roughly. The polaron's binding and mass are unsure, since so strongly coupled a carrier may well trap itself and hop, which a large polaron's model doesn't describe. Many carriers would lie further from the edge than the band was followed, so the conductivity mass and the polaron's mass are rough. None of these numbers for the holes counts as a value, since in some directions their band turns back short of the energy at which its mass is fitted, so that the fitted masses jump from one direction to the next.", "Each band within 0.12 eV of an edge is calculated out to 0.4 Å⁻¹ from it, and interpolated smoothly between the calculated directions. The conductivity mass is from the carriers' mean squared speed in those bands, by Boltzmann's weights. Their kT is set to two fifths of the phonons' energy, so that a parabolic band's current would be carried at that energy.", "For the coupling and the range of masses, a band is taken as a parabola in each direction, which understates α and the polaron's mass where it flattens further out. Where it doesn't reach the phonons' energy, the parabola is fitted where it comes nearest to that, and is rough. In the coupling, a split-off band counts by its Boltzmann factor at 300 K, or is left out if it's over 0.04 eV away and flat in some direction. A polaron's mass is the conductivity mass times the factor that Feynman's whole solution gives for the ellipsoid that best fits its band."]}, "run_times": {"this_property": ["Our DFT code, r²SCAN DFPT Γ-point phonons, permittivity and Born charges with their ground state (20 atoms, 30 k-points): 9.3 min on 16 vCPUs (AMD EPYC).", "Our DFT code, r²SCAN single point with band energies, 2 runs (20 atoms, 30 k-points): 26 s (bands at 197 k-points) and 38 s (bands at 393 k-points) on 16 vCPUs (AMD EPYC).", "Our DFT code, r²SCAN single point with band energies, 2 runs (20 atoms, 30 k-points, bands at 1 k-point): 14 to 16 s each on 4 vCPUs (AMD EPYC).", "Together these used 2.8 vCPU-hours."]}}